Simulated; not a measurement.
{"material": "amorphous Zn₃₈Sn₃₃In₂₉ oxide", "nominal_atomic_percent": {"In": 11.72, "O": 59.6, "Sn": 13.33, "Zn": 15.35}, "how_its_cells_were_made": "The learned potential PET-MAD-S 1.6 cooled 6 melts of about 102 atoms (starting temperature 3400 to 4000 K) at 74 to 89 K/ps, with its pressure corrected to DFT's, to 45% of their starting temperature, and then to 300 K in a few ps. VASP, in r²SCAN+rVV10 without spin, then relaxed each glass's atoms and volume at 0 K. Springs kept the hot anions from pairing. So fast a quench leaves more disorder than a real glass has, and the composition may really crystallise or unmix.", "cell": "Number 3 of 6. One cell's values scatter about the glass's.", "atoms_in_the_cell": {"In": 12, "O": 59, "Sn": 13, "Zn": 15}, "structure": {"method": "A learned potential's quench, last relaxed in r²SCAN+rVV10 by our DFT code.", "cubic_cell_side_angstrom": 10.836, "positions_angstrom": {"In": [[4.37, 2.62, 4.59], [1.5, 2.14, 9.31], [2.34, 10.35, 6.51], [10.56, 10.18, 4.38], [5.33, 8.37, 5.71], [8.7, 4.21, 1.4], [10.01, 5.02, 8.92], [1.87, 4.47, 6.81], [7.35, 2.76, 7.15], [5.01, 7.9, 0.17], [0.61, 6.63, 0.69], [4.88, 4.87, 7.71]], "O": [[9.52, 9.39, 7.89], [3.28, 6.06, 6.96], [5.66, 3.01, 8.42], [9.09, 5.59, 4.88], [0.72, 6.32, 6.19], [10.38, 6.96, 2.86], [5.28, 4.27, 3.75], [5.25, 1.25, 2.78], [1.81, 4.91, 1.15], [9.86, 2.42, 0.65], [9.0, 10.5, 10.32], [5.16, 9.46, 1.68], [2.2, 6.06, 4.01], [6.93, 7.24, 5.1], [9.9, 5.33, 0.1], [3.87, 8.36, 4.11], [3.73, 8.74, 9.67], [10.62, 1.05, 8.77], [3.66, 3.36, 6.37], [6.06, 10.13, 4.53], [2.72, 2.77, 3.05], [4.43, 6.16, 9.44], [6.76, 9.05, 7.17], [0.86, 3.76, 5.08], [6.55, 9.31, 10.25], [3.58, 8.62, 6.85], [10.38, 8.27, 10.69], [9.38, 8.42, 5.15], [0.12, 1.75, 3.14], [7.13, 1.63, 10.82], [9.28, 6.61, 7.78], [7.99, 2.83, 3.27], [9.08, 2.89, 6.06], [2.82, 0.73, 8.19], [2.81, 0.06, 2.27], [1.45, 10.58, 10.49], [1.52, 6.17, 9.44], [0.7, 0.76, 5.84], [7.48, 5.44, 2.76], [10.36, 4.28, 2.79], [8.56, 3.46, 8.9], [1.1, 8.95, 5.45], [1.18, 8.7, 8.12], [8.72, 0.25, 4.88], [6.26, 2.07, 5.4], [1.91, 2.19, 0.5], [6.9, 4.48, 0.38], [10.58, 10.0, 2.3], [7.79, 8.27, 2.21], [4.47, 3.53, 0.82], [4.68, 6.49, 1.6], [6.65, 4.76, 6.53], [3.41, 0.58, 4.94], [0.44, 3.56, 8.04], [3.01, 3.59, 8.93], [7.82, 0.21, 2.17], [2.17, 7.92, 1.28], [4.58, 0.81, 10.8], [7.77, 0.9, 8.2]], "Sn": [[7.7, 9.82, 8.7], [10.81, 9.78, 9.47], [8.88, 1.71, 9.8], [10.54, 7.93, 6.8], [5.67, 4.84, 1.91], [6.35, 10.82, 0.81], [8.4, 7.09, 3.61], [4.31, 10.2, 3.42], [0.26, 5.6, 4.24], [3.64, 1.78, 1.48], [7.15, 1.06, 3.9], [0.97, 3.25, 1.9], [2.87, 7.37, 8.53]], "Zn": [[7.96, 6.17, 6.47], [9.28, 8.84, 1.29], [5.92, 3.06, 10.31], [3.1, 6.97, 2.64], [1.61, 1.87, 4.49], [9.66, 0.88, 1.88], [7.15, 4.29, 4.49], [2.99, 4.86, 10.41], [4.05, 2.14, 7.89], [3.29, 10.54, 9.85], [10.43, 1.95, 6.94], [9.73, 2.91, 4.29], [2.49, 7.42, 5.37], [7.83, 9.55, 5.62], [1.52, 9.7, 1.45]]}}, "density": {"method": "The volume that VASP's r²SCAN+rVV10 gave after the learned potential's quench.", "known_error": "It was 4% from the measured density (root mean square) in 45 oxide glasses and dense films.", "g_per_cm3": 6.32}, "thermal_conductivity": {"method": "Calculated by the harmonic theory of Allen and Feldman, in r²SCAN+rVV10 without spin, by our plane-wave PAW DFT code. That relaxed the cell's atoms again at its volume, to 0.003 eV/Å, and found its force constants by perturbation theory, at 500 eV and Γ. They were interpolated to 4×4×4 wavevectors, with the long-ranged forces of the Born charges. A mode's diffusivity sums its couplings to the others by the heat flux, and we gave that sum's delta function a Gaussian's standard deviation of 1 meV, which is four spacings of the lower half of the modes. The modes have Bose–Einstein statistics, and the structure is frozen at every temperature. Anharmonicity, the long free paths of sound waves, any electrons' heat and a film's interfaces are left out.", "known_error": "It usually reads low, and it failed its check on films. For about 55 bulk oxide glasses at room temperature, it gave a median 0.8 of the measured value, and 0.65 to 1.1 for eight in ten. About a quarter of those were measured as diffusivities, which we multiplied by our own heat capacities. For 19 oxide and nitride films the median was 0.8 too, but that range was 0.5 to 1.6, and it predicted the changes between one laboratory's films no better than assuming none. In–Zn and In–Ga–Zn oxides read 0.45 to 0.75, and no oxide of Hf or Zr could be checked. Other temperatures are nearly unchecked, and the cold values can be much lower still, as Si₃N₄'s was at 100 K.", "cautions": ["Some of these results are doubtful; see the notes after them."], "at_300_k_w_per_m_k": 0.761, "along_x_y_and_z_at_300_k_w_per_m_k": [0.815, 0.744, 0.726], "by_temperature_w_per_m_k": {"100 K": 0.427, "150 K": 0.559, "200 K": 0.652, "250 K": 0.717, "300 K": 0.761, "400 K": 0.815, "500 K": 0.845, "600 K": 0.862}, "notes_on_the_results": {"cautions": ["In this cell, some interpolated modes away from Γ are imaginary, and are left out."]}}, "dielectric_response": {"method": "Perturbation theory in r²SCAN+rVV10 by our DFT code, on a shifted 2×2×2 mesh, with the ions' part from the harmonic modes at Γ. One soft mode can dominate that part in a cell.", "known_error": "These weren't themselves checked against measurements. In 356 oxide cells both constants were a median 2% above those of a method in VASP, whose static constant erred by about 25% against measured oxides. That one was 1.6 to 1.8 times too high for five of nine films with much La or Zr, and only 0.4 to 0.6 of the four highest measured constants, those of Nb₂O₅, SrTa₂O₆, LaLuO₃ and a bismuth borate.", "electronic_dielectric_constant": 4.31, "static_dielectric_constant": 15.3, "mean_born_charges_e": {"In": 3.32, "O": -2.09, "Sn": 3.96, "Zn": 2.15}}, "run_times": ["r²SCAN+rVV10 relaxation, perturbation theory with a field and Allen–Feldman sums in our DFT code (99 atoms): 655 s on 16 vCPUs (AMD EPYC)."]}